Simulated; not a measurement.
{"material": "amorphous Ga₀.₇La₀.₃O₁.₂₉N₀.₁₄ on GaN", "family": "amorphous insulators on GaN and silicon carbide", "design": {"channel": "GaN", "host": "Ga", "guest": "La", "share": 0.3, "nitrogen": 0.1}, "what": "one cell of amorphous Ga₀.₇La₀.₃O₁.₂₉N₀.₁₄", "formula": "Ga33La14N7O60", "method": "Quenched from the melt with the learned potential PET-MAD, which also gave the vibrations, and relaxed with its cell in r²SCAN (our DFT code). The gap with vibrations is from one snapshot, so its difference from the gap at rest is noisy. A gap is at Γ. It passes over one filled level for every 20 anions, and up to as many empty ones that are spread over fewer than ten atoms. The optical permittivity is from r²SCAN in VASP.", "check_against_measurements": {"summary": "Barriers for holes were compared with 18 photoemission values from three groups, mostly of simple oxides on GaN. A change of insulator within one group's values was 0.63 eV off, against 1.03 eV for predicting no change, but among the metal oxides alone it was hardly better than predicting no change. Barriers for electrons failed the same check (1.6 eV off, no better than no change), and oxynitrides, the interface's own dipole and the other properties are unchecked.", "properties": {"barrier for holes": {"bar": "missed, with an error in a change of 0.63 eV, where 0.5 was allowed and predicting no change gives 1.03", "least_change_taken_as_resolved": "0.65 eV"}}, "failed": {"barrier for electrons": "an error in a change of 1.63 eV, against a bar of 0.50 and 1.60 for predicting no change"}}, "known_limit": "Against 12 measured cases on GaN and SiC, ten of this method's conduction edges were within about 0.8 eV, as often high as low. MgO's was about 3 eV too low, and that of an oxide of Al and Ti 1.5 eV too high. So a change in the barrier for electrons between insulators was no better than predicting none.", "caveats": ["By our own rule, a cell is partly crystallised if its cations' strongest Bragg peak is over half a perfect crystal's. Glassy ones have 0.15 to 0.4 of it, and some lie between.", "The hybrid's gaps of these glasses can miss those of real films by about 2 eV either way. Silica's is 9.9 eV against a measured 8.9 (Afanas'ev and Stesmans, 2000), and MgO's barriers on GaN are 2.3 eV for holes and 0.1 for electrons, against a measured 1.2 and 2.8 (Supardan and colleagues, 2019)."], "quench_ps": 14.7, "partly_crystallised": false, "density_g_cm3": 5.556, "optical_permittivity_zz": 3.867, "gap_ev": {"r2scan": 3.018, "hse06": 3.955, "dielectric_dependent_pbe0": 4.756, "dielectric_dependent_pbe0_with_vibrations": 4.597}, "cations": {"Ga": {"anions_around": 4.273, "median_bond_angstrom": 1.886}, "La": {"anions_around": 6.857, "median_bond_angstrom": 2.53}}, "largest_force_left_ev_angstrom": 0.06, "structure_from_learned_potential": {"lattice_angstrom": [[11.667, 0.0, 0.0], [0.0, 11.667, 0.0], [0.0, 0.0, 11.667]], "sites_fractional": [["O", 0.2097, 0.8381, 0.5987], ["Ga", 0.9091, 0.5943, 0.6217], ["N", 0.7549, 0.2827, 0.7519], ["O", 0.6473, 0.8669, 0.2989], ["Ga", 0.3831, 0.5562, 0.0869], ["O", 0.738, 0.3912, 0.9915], ["La", 0.4098, 0.6112, 0.8068], ["La", 0.7362, 0.5739, 0.8755], ["Ga", 0.9037, 0.7682, 0.0965], ["O", 0.8998, 0.3785, 0.3958], ["O", 0.8676, 0.658, 0.9899], ["Ga", 0.3632, 0.6744, 0.4509], ["O", 0.8225, 0.8488, 0.5135], ["La", 0.5191, 0.301, 0.723], ["O", 0.0499, 0.5264, 0.5662], ["La", 0.6228, 0.6268, 0.572], ["Ga", 0.849, 0.8181, 0.6668], ["Ga", 0.6775, 0.1946, 0.2112], ["N", 0.544, 0.546, 0.0625], ["La", 0.2238, 0.8022, 0.1796], ["O", 0.9922, 0.3115, 0.6521], ["O", 0.1592, 0.3832, 0.9382], ["O", 0.2893, 0.1606, 0.4038], ["O", 0.3115, 0.8163, 0.4022], ["O", 0.8234, 0.2367, 0.1582], ["La", 0.1912, 0.4036, 0.6853], ["O", 0.8472, 0.7326, 0.2428], ["O", 0.2966, 0.6015, 0.2134], ["Ga", 0.8677, 0.3907, 0.7264], ["N", 0.5547, 0.2538, 0.9437], ["O", 0.8994, 0.6341, 0.4427], ["Ga", 0.536, 0.3978, 0.3452], ["O", 0.849, 0.1154, 0.5429], ["N", 0.3747, 0.3909, 0.3377], ["O", 0.6365, 0.5039, 0.3964], ["O", 0.0667, 0.539, 0.3078], ["O", 0.383, 0.1479, 0.1882], ["Ga", 0.5578, 0.8107, 0.9372], ["La", 0.9437, 0.0786, 0.1675], ["O", 0.2417, 0.5762, 0.4454], ["O", 0.0737, 0.1707, 0.0423], ["Ga", 0.168, 0.8913, 0.4441], ["Ga", 0.6891, 0.9159, 0.1532], ["O", 0.5375, 0.2937, 0.4751], ["Ga", 0.7856, 0.9663, 0.9261], ["Ga", 0.0846, 0.6253, 0.4406], ["La", 0.0703, 0.5851, 0.9528], ["O", 0.8152, 0.1238, 0.9293], ["O", 0.6152, 0.9568, 0.8926], ["O", 0.5954, 0.7007, 0.838], ["O", 0.8002, 0.4997, 0.2132], ["Ga", 0.311, 0.3406, 0.9365], ["O", 0.3082, 0.1849, 0.9271], ["O", 0.9358, 0.5173, 0.7906], ["Ga", 0.6504, 0.9647, 0.7298], ["Ga", 0.1006, 0.3251, 0.0785], ["O", 0.3774, 0.3831, 0.0744], ["O", 0.8108, 0.4679, 0.5961], ["O", 0.4004, 0.9156, 0.1966], ["Ga", 0.9004, 0.7961, 0.3813], ["Ga", 0.9628, 0.0565, 0.451], ["O", 0.0615, 0.7533, 0.0873], ["Ga", 0.9063, 0.5227, 0.3237], ["Ga", 0.8393, 0.3872, 0.1122], ["N", 0.8325, 0.9157, 0.0721], ["O", 0.3441, 0.303, 0.6168], ["O", 0.4653, 0.9869, 0.4094], ["O", 0.3648, 0.4126, 0.8111], ["La", 0.4606, 0.075, 0.0188], ["O", 0.4054, 0.8138, 0.8941], ["La", 0.9062, 0.13, 0.7378], ["O", 0.5875, 0.0844, 0.6512], ["Ga", 0.3421, 0.2968, 0.2063], ["Ga", 0.1528, 0.2344, 0.3526], ["N", 0.8117, 0.9394, 0.7645], ["La", 0.4157, 0.9062, 0.5958], ["La", 0.6515, 0.6391, 0.2236], ["O", 0.7817, 0.6753, 0.6881], ["O", 0.5692, 0.4981, 0.7113], ["Ga", 0.3724, 0.2844, 0.4666], ["O", 0.1911, 0.9733, 0.3046], ["Ga", 0.7137, 0.2477, 0.9074], ["Ga", 0.1721, 0.1055, 0.9369], ["O", 0.9066, 0.9575, 0.3381], ["Ga", 0.2754, 0.8924, 0.8747], ["N", 0.1813, 0.331, 0.2202], ["Ga", 0.4847, 0.854, 0.3153], ["O", 0.6005, 0.8005, 0.0856], ["O", 0.1375, 0.8435, 0.8117], ["O", 0.0838, 0.0034, 0.5454], ["O", 0.0968, 0.0848, 0.7969], ["Ga", 0.007, 0.3798, 0.5061], ["O", 0.9828, 0.4273, 0.0684], ["O", 0.153, 0.3374, 0.4738], ["Ga", 0.3427, 0.0403, 0.3029], ["O", 0.3083, 0.9885, 0.7465], ["O", 0.0679, 0.7775, 0.393], ["O", 0.4223, 0.6873, 0.5986], ["O", 0.5862, 0.325, 0.2043], ["La", 0.6856, 0.9948, 0.4625], ["O", 0.6314, 0.0643, 0.1346], ["O", 0.1992, 0.6005, 0.7494], ["Ga", 0.2292, 0.4826, 0.3025], ["O", 0.9893, 0.7354, 0.6516], ["O", 0.7109, 0.159, 0.3573], ["Ga", 0.1553, 0.9743, 0.6943], ["O", 0.6024, 0.8539, 0.6231], ["O", 0.2831, 0.6118, 0.9788], ["O", 0.2377, 0.9733, 0.0029], ["Ga", 0.1387, 0.7323, 0.6972], ["O", 0.0185, 0.1589, 0.345], ["La", 0.7404, 0.2999, 0.4975], ["Ga", 0.563, 0.3841, 0.0459], ["O", 0.4996, 0.7012, 0.3659]]}, "structure_after_r2scan": {"lattice_angstrom": [[11.832, 0.083, -0.09], [0.083, 11.761, 0.019], [-0.09, 0.019, 11.391]], "sites_fractional": [["O", 0.2078, 0.8346, 0.5958], ["Ga", 0.9066, 0.5964, 0.6185], ["N", 0.7611, 0.2837, 0.7513], ["O", 0.6488, 0.8679, 0.3044], ["Ga", 0.3826, 0.5544, 0.0942], ["O", 0.7352, 0.3931, 0.9907], ["La", 0.4087, 0.6129, 0.8114], ["La", 0.7372, 0.5757, 0.8748], ["Ga", 0.906, 0.7693, 0.0973], ["O", 0.8982, 0.381, 0.3959], ["O", 0.8691, 0.6608, 0.9876], ["Ga", 0.3612, 0.6697, 0.4422], ["O", 0.8252, 0.8557, 0.514], ["La", 0.5196, 0.3044, 0.7223], ["O", 0.047, 0.5263, 0.566], ["La", 0.6192, 0.6288, 0.5739], ["Ga", 0.85, 0.8189, 0.6699], ["Ga", 0.6759, 0.1944, 0.2099], ["N", 0.5405, 0.5453, 0.0646], ["La", 0.2329, 0.7959, 0.1682], ["O", 0.995, 0.3127, 0.6557], ["O", 0.1596, 0.3874, 0.936], ["O", 0.2881, 0.1563, 0.4039], ["O", 0.3033, 0.8075, 0.3926], ["O", 0.8191, 0.2384, 0.1597], ["La", 0.1953, 0.4082, 0.6817], ["O", 0.8448, 0.7333, 0.2424], ["O", 0.2993, 0.5956, 0.2263], ["Ga", 0.8723, 0.3911, 0.7302], ["N", 0.5584, 0.2533, 0.9437], ["O", 0.892, 0.6364, 0.445], ["Ga", 0.5321, 0.3955, 0.3495], ["O", 0.8542, 0.1179, 0.5419], ["N", 0.3737, 0.3842, 0.3415], ["O", 0.6305, 0.5025, 0.3984], ["O", 0.0649, 0.5382, 0.3082], ["O", 0.3828, 0.1466, 0.1867], ["Ga", 0.5595, 0.8108, 0.9363], ["La", 0.941, 0.0813, 0.1593], ["O", 0.2418, 0.5709, 0.4539], ["O", 0.0746, 0.1719, 0.0378], ["Ga", 0.1654, 0.887, 0.4365], ["Ga", 0.6946, 0.914, 0.157], ["O", 0.5382, 0.2939, 0.484], ["Ga", 0.7838, 0.9676, 0.9273], ["Ga", 0.0888, 0.6248, 0.4415], ["La", 0.0653, 0.5851, 0.9527], ["O", 0.8155, 0.1231, 0.9348], ["O", 0.6147, 0.9566, 0.8942], ["O", 0.5936, 0.7008, 0.8345], ["O", 0.801, 0.5029, 0.2113], ["Ga", 0.3092, 0.3424, 0.9363], ["O", 0.3078, 0.1884, 0.9248], ["O", 0.9349, 0.5181, 0.7958], ["Ga", 0.6491, 0.9647, 0.7295], ["Ga", 0.0992, 0.325, 0.0753], ["O", 0.3782, 0.3842, 0.0756], ["O", 0.8103, 0.4705, 0.6002], ["O", 0.4029, 0.9149, 0.1894], ["Ga", 0.8989, 0.7985, 0.3819], ["Ga", 0.9635, 0.0575, 0.4466], ["O", 0.062, 0.7534, 0.0882], ["Ga", 0.9065, 0.5262, 0.3256], ["Ga", 0.8385, 0.3869, 0.1132], ["N", 0.8336, 0.915, 0.0741], ["O", 0.3428, 0.2956, 0.6204], ["O", 0.4595, 0.9819, 0.4085], ["O", 0.366, 0.4174, 0.8132], ["La", 0.4624, 0.076, 0.0164], ["O", 0.4078, 0.8156, 0.8956], ["La", 0.9084, 0.1289, 0.7398], ["O", 0.5957, 0.0897, 0.6508], ["Ga", 0.3409, 0.2944, 0.2058], ["Ga", 0.1531, 0.2318, 0.3513], ["N", 0.8093, 0.9409, 0.7648], ["La", 0.4113, 0.8961, 0.5913], ["La", 0.6516, 0.6371, 0.2253], ["O", 0.7812, 0.6787, 0.6866], ["O", 0.5679, 0.4987, 0.7132], ["Ga", 0.3755, 0.2747, 0.4685], ["O", 0.1916, 0.9703, 0.2963], ["Ga", 0.716, 0.2488, 0.9079], ["Ga", 0.1759, 0.1072, 0.9352], ["O", 0.9089, 0.9589, 0.3322], ["Ga", 0.2785, 0.8939, 0.8727], ["N", 0.1825, 0.3299, 0.2186], ["Ga", 0.4896, 0.8549, 0.3101], ["O", 0.6072, 0.7996, 0.0872], ["O", 0.1409, 0.8466, 0.8124], ["O", 0.0857, 0.0017, 0.5389], ["O", 0.0985, 0.0845, 0.7933], ["Ga", 0.0076, 0.379, 0.5061], ["O", 0.9792, 0.4232, 0.0652], ["O", 0.1518, 0.3391, 0.471], ["Ga", 0.3386, 0.0363, 0.2983], ["O", 0.3088, 0.9877, 0.7412], ["O", 0.0624, 0.7748, 0.3966], ["O", 0.4202, 0.6851, 0.5967], ["O", 0.5845, 0.3243, 0.2064], ["La", 0.684, 0.9993, 0.4664], ["O", 0.6334, 0.0617, 0.1362], ["O", 0.1987, 0.6022, 0.7518], ["Ga", 0.2273, 0.4753, 0.3092], ["O", 0.9873, 0.7337, 0.6602], ["O", 0.7057, 0.1617, 0.361], ["Ga", 0.1564, 0.9747, 0.6892], ["O", 0.5992, 0.8568, 0.6204], ["O", 0.2828, 0.6243, 0.9899], ["O", 0.2435, 0.977, 0.002], ["Ga", 0.1375, 0.7338, 0.6982], ["O", 0.0198, 0.16, 0.3403], ["La", 0.7433, 0.3019, 0.5011], ["Ga", 0.5625, 0.385, 0.0461], ["O", 0.4995, 0.7037, 0.3646]]}, "run_times": ["r²SCAN and HSE06 on the channel's crystal in our DFT code (4 atoms): 11 s on 16 vCPUs (Intel Xeon).", "melt, quench and vibrations of the glass with PET-MAD, 6 runs (114 atoms): 2,826 to 3,160 s each on 4 vCPUs (AMD EPYC).", "r²SCAN relaxation of the glass in our DFT code, 6 runs (114 atoms): 248 to 647 s each on 16 vCPUs (AMD EPYC, Intel Xeon).", "levels of the glass in our DFT code, once with HSE06 and twice with dielectric-dependent PBE0, 6 runs (114 atoms): 462 to 918 s each on 16 vCPUs (AMD EPYC, Intel Xeon).", "melt and quench of the insulator on the channel with PET-MAD, 10 runs (298 atoms): 1,394 to 3,611 s each on 16 vCPUs (AMD EPYC).", "r²SCAN relaxation of the stack in our DFT code, 10 runs (388 atoms): 368 to 933 s each on 16 vCPUs (AMD EPYC, Intel Xeon)."]}